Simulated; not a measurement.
{"fragment": "CH", "formula": "CH", "covered_by": "Si*, 12 in the cell, or 7.9 a nm²", "face": "TaSi₂(10-12)", "about": "Part of a network of reactions for the thermal atomic layer deposition of TaSi2 on itself. The slab was cut from the crystal at rev-vdW-DF2's lattice (a = 4.800, c = 6.586 Å), and is 7.6 Å thick, with its lowest 52% of atoms held and Si outermost. In rev-vdW-DF2 it had the lowest surface energy of 24 endings of 6 low-index faces that aren't polar, each in its smallest cell, at chemical potentials midway between those of the film's equilibria with its two neighbouring solids. In rev-vdW-DF2's tests of this slab with Cl, CO and an adatom, a finer k-mesh than the energies' moved an energy of adsorption by up to 0.009 eV (0.6%), a wider cell (where the site was the same) by 0.01 eV (0.7%), and more held layers by 0.06 eV (3.8%), where the percentages are of those energies' mean size.", "method": "Plane-wave PAW DFT in our DFT code. rev-vdW-DF2 made the structures and vibrations, from starts that learned potentials proposed, and r²SCAN+rVV10, optB88-vdW and RPBE are single points on those structures. optB88-vdW is close kin to rev-vdW-DF2, so their agreement shows little. RPBE has no dispersion, so it binds large fragments too weakly, to the slab and to each other. A star marks what is adsorbed. Energies are electronic, with no zero-point energy unless they say so. PET-MAD ran with D3 dispersion. The slab is Ta27Si60, with its lowest 45 atoms held, in a cell of 1.53 nm² by 22.5 Å, with a dipole correction. Its k-mesh is 2×2 shifted for structures and 3×3 shifted for energies, which are extrapolated from a Gaussian smearing of 0.2 eV. Each energy had a search for lower electronic states. rev-vdW-DF2's also tested for a magnet, and the other methods have spin only where it found one. In a bond or a structure the slab's atoms are marked (s) and the layer's (l), and z is from the slab's highest atom under the layer alone. Atoms count as bonded within 1.22 times the sum of their covalent radii plus 0.1 Å, and hollows of different stacking aren't told apart. Wavenumbers are with the slab held still, so by the reduced mass the stretch of a bond to one of its atoms is too low, by up to about half where that atom is much the lighter. The layer is held still too, so the stretch of a heavy atom's bond to one of its light atoms can be several times too low. The layer serves as the surface. Its atoms stay near their places in the lowest arrangement found in which all touch the slab, and none of the slab's moves by over about 1.8 Å. Each energy is taken against that layer alone. Whatever the equation names is added to the whole layer. Whether such a layer would form, or last at a process's temperature, isn't tested here.", "the_layer_alone_in_rev-vdW-DF2": {"copies_by_their_bonds": {"Si to 2 Si and 2 Ta": 6, "Si to 2 Si and 1 Ta": 3, "Si to 3 Si and 1 Ta": 3}, "contacts_of_bonding_length_between_copies": {"Si–Si": 12}}, "known_errors": ["Against 9 binding energies of H, O and small molecules on Ru, Rh and Ir, derived from measurements, the mean absolute error was 0.33 eV (29% of the mean size) in rev-vdW-DF2, 0.49 (43%) in r²SCAN+rVV10, 0.33 (29%) in optB88-vdW and 0.29 (25%) in RPBE. In rev-vdW-DF2, all of them were too strong. RPBE's error is mostly that of NH₃ and two alkanes, which it binds too weakly or not at all. In rev-vdW-DF2, 7 differences between them of over 0.2 eV (0.61 on average) were 25% off, and 100% had the right sign. So rev-vdW-DF2 missed our pass mark (0.2 eV and 25%, with differences under 50% off and 85% right in sign). Trends between faces are barely tested. No measured case had a halogen, a precursor or a large ligand, or was on Mo or a compound.", "That check is of clean faces. Among spectators only two values were checked, water's binding among O on Ru and CO's barrier to burning among O on Rh (with 0.44 of a layer, against the measured 0.5), and the mean absolute error was 0.18 eV (20% of the mean size) in rev-vdW-DF2, 0.33 (37%) in r²SCAN+rVV10, 0.18 (21%) in optB88-vdW and 0.27 (30%) in RPBE. These are too few for a pass.", "A lower arrangement may exist. A fragment that is no step's reactant has seldom had such a start.", "Of 161 random states and tops on covered faces, a search twice as long from another seed found one lower by over 0.1 eV for 29 (18%), by 1.12 eV at most, and only a higher one for 25. It found one for 1 of the 2 that had none.", "In 14 random cases with no spin in the narrower cells, VASP's r²SCAN+rVV10 gave the saddles' heights over their two ends within 0.008 eV of this program's on average (1.0% of their mean size), and 0.04 eV at worst."], "search": "The learned potential PET-MAD relaxed 32 starts, and then 16 changes to the lowest. Another learned potential relaxed the lowest again, with more starts. DFT relaxed 4 of the proposed structures.", "reaction": "CH4(g) → CH* + 1.5 H2(g)", "its_energy_eV": {"covered": {"rev-vdW-DF2": 1.01, "r²SCAN+rVV10": 1.01, "optB88-vdW": 0.92, "RPBE": 1.34, "range": "0.42 eV, 39% of their mean size (0.09 eV without RPBE)", "signs": "agree"}, "clean": {"rev-vdW-DF2": 0.72, "r²SCAN+rVV10": 0.77, "optB88-vdW": 0.69, "RPBE": 1.11}}, "rise_from_the_clean_face_eV": {"rev-vdW-DF2": 0.29, "r²SCAN+rVV10": 0.24, "optB88-vdW": 0.23, "RPBE": 0.23, "range": "0.06 eV, 24% of their mean size (0.06 eV without RPBE)", "signs": "agree"}, "in_rev-vdW-DF2": {"bonded": "C to 3 Si", "bonded_on_the_clean_face": "C to 2 Si and 1 Ta", "bonds_to_the_slab_Å": {"C1–Si(l)": [1.89, 1.93], "C1–Si(s)": [1.98]}, "own_bonds_Å": {"C1–H2": 1.1}, "bader_charge_e": -1.84, "bader_charges_e": {"C1": -1.91, "H2": 0.06}, "work_function_eV": {"the_layer_alone": 4.83, "with_it": 4.69}, "wavenumbers_cm-1": "413 516 601 854 902 3001", "structure_Å": "C1 0.00 0.00 1.60; H2 -0.19 0.16 2.67; Si(s) -0.92 1.04 0.19; Si(l) 1.76 0.11 0.80; Si(l) -0.50 -1.59 0.71"}, "run_times": ["a search for a fragment's layers with the learned potential PET-MAD (120 atoms): 3,167 s on 16 vCPUs (AMD EPYC).", "anneals by molecular dynamics, and relaxations with a learned potential, and not DFT (99 atoms): 112 s on one shared H100.", "relaxations with a learned potential, and not DFT, 2 runs (99 to 101 atoms): 1 to 6 s each on one shared H100.", "rev-vdW-DF2 relaxation of a slab in our DFT code, 9 runs (99 to 101 atoms): 76 to 425 s each on 16 vCPUs (AMD EPYC, Intel Xeon).", "rev-vdW-DF2 single point on a slab in our DFT code, with a search for lower electronic states, 4 runs (99 to 101 atoms): 100 to 513 s each on 16 vCPUs (AMD EPYC, Intel Xeon).", "a search for a fragment's poses with the learned potential PET-MAD (101 atoms): 209 s on 16 vCPUs (AMD EPYC).", "r²SCAN+rVV10 single point on a slab in our DFT code, with a search for lower electronic states, 2 runs (99 to 101 atoms): 167 to 407 s each on 16 vCPUs (AMD EPYC, Intel Xeon).", "optB88-vdW single point on a slab in our DFT code, with a search for lower electronic states, 2 runs (99 to 101 atoms): 53 to 91 s each on 16 vCPUs (AMD EPYC).", "RPBE single point on a slab in our DFT code, with a search for lower electronic states, 2 runs (99 to 101 atoms): 55 to 114 s each on 16 vCPUs (AMD EPYC, Intel Xeon).", "rev-vdW-DF2 force constants of an adsorbate by finite differences in our DFT code (101 atoms): 484 s on 16 vCPUs (Intel Xeon)."]}